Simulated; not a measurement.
{"formula": "FeNbO4", "space_group": "Pna2_1", "property": "effective masses", "method": {"name": "r²SCAN+U without spin–orbit coupling or phonons, as the bare bands' conductivity masses, averaged over each edge's carriers at 300 K", "program": "The DFT code and BoltzTraP2 26.3.1"}, "notes": ["A carrier's mass is the harmonic mean over directions.", "The distance to the next band is the least at one k-point, among the states within 0.1 eV of the edge.", "The moments are held in their order, which a real crystal may have lost at 300 K. Another order, even of nearly the same energy, can halve or double a heavy mass.", "These masses can depend strongly on the U, and with the same U two codes differed by a quarter in one of our tests. Real carriers in such a crystal may hop as small polarons, which are left out.", "Coordinates of k are in the reciprocal axes of the conventional cell.", "The remaining notes are on the crystal's structure and ground state.", "In our tests on oxides, the gap in r²SCAN with a U missed measured ones by 0.5 eV on average, and was about as often too wide as too narrow.", "r²SCAN+U can choose the wrong magnetic order, or give one to a crystal that really has none."], "caution": "Some of these results are doubtful; see the notes after them.", "values": {"electron_mass_mₑ": 6.1, "electron_masses_by_direction_mₑ": {"along a": 5.3, "along b": 6.5, "along c": 6.5}, "electron_density_of_states_mass_mₑ": 7.2, "effective_density_of_conduction_states_at_300_K_per_cm3": 4.9e+20, "conduction_bottom_at": "near k = (0, 0, 0.43)", "distance_to_the_next_conduction_band_of_its_spin_eV": 0.0, "hole_mass_mₑ": 1.9, "hole_masses_by_direction_mₑ": {"along b": 1.3, "along c": 1.6, "along a": 5.4}, "hole_density_of_states_mass_mₑ": 2.5, "effective_density_of_valence_states_at_300_K_per_cm3": 9.6e+19, "valence_top_at": "zone-boundary point k = (0.5, 0.5, 0.5)", "distance_to_the_next_valence_band_of_its_spin_eV": 0.21}, "structure": {"cell": {"a": 5.613, "b": 9.345, "c": 5.014}, "sites": [["Fe", "4a", 0.0728, 0.1186, 0], ["Nb", "4a", 0.077, 0.6285, 0.0231], ["O", "4a", 0.1241, 0.2404, 0.3363], ["O", "4a", 0.1384, 0.0143, 0.6672], ["O", "4a", 0.134, 0.5092, 0.6765], ["O", "4a", 0.1402, 0.7398, 0.3306]], "relaxed_in": "r²SCAN+U (U = 2.5 eV on Fe)", "starting_structure": "a calculated one from the Materials Project"}, "ground_state": {"method": "r²SCAN+U", "program": "dft", "energy_above_hull_meV_per_atom": 20, "magnetic_order": "antiferromagnetic"}, "notes_on_the_results": {"notes": ["The remaining notes are on the crystal's structure and ground state.", "The crystal lies 20 meV per atom above another structure of this formula, a measured one (COD 2002235) in space group P2/c."], "on_the_method": {"known_error": "We have no test on magnets or on bands as narrow as its electrons', whose masses depend strongly on the functional and the U, and whose real carriers often hop as small polarons."}}, "run_times": {"this_property": ["r²SCAN+U single point with band energies, 6 runs (24 atoms, 150 k-points, spin-polarised): from 18 s (bands at 1 k-point) to 3.7 min (bands at 320 k-points) on 16 vCPUs, summing to 8.8 min.", "BoltzTraP2, band interpolation and Boltzmann transport (24 atoms, 22 bands, 563 irreducible k-points): 10 s on 4 vCPUs (Intel Xeon).", "Together these used 2.4 vCPU-hours."]}}